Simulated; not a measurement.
{"formula": "Si", "space_group": "P6_3/mmc", "property": "elastic stiffness", "method": {"name": "r²SCAN, from the stresses under strains of about 1% with the atoms relaxed, at 0 K", "program": "dft", "known_error": "In our tests of r²SCAN on semiconductors and insulators without moments, the bulk modulus was typically 6% from the measured one (167 crystals), and the shear modulus 4%, mostly too high (57)."}, "notes": ["The constants are the independent ones, in Voigt's notation, with x along a and y in the plane of a and b.", "The first three moduli are a polycrystal's, as Hill's means of Reuss's and Voigt's bounds, and they give the sound speeds and the Debye temperature. The hydrostatic bulk modulus is a single crystal's, in the limit of zero pressure. The minimum conductivity is Cahill's estimate of what vibrations alone would carry in the same solid fully disordered, at high temperature, and isn't the crystal's.", "An elastically stable crystal can still have unstable vibrations."], "caution": "The crystal's structure or ground state is in some doubt; see the notes after the results.", "values": {"bulk_modulus_GPa": 96.8, "shear_modulus_GPa": 67.7, "young_modulus_GPa": 165, "poisson_ratio": 0.22, "elastically_stable": true, "elastic_constants_GPa": {"C11": 198, "C12": 52.9, "C13": 35.7, "C33": 226, "C44": 53.6}, "density_g_per_cm3": 2.31, "hydrostatic_bulk_modulus_GPa": 96.8, "bulk_modulus_bounds_GPa": [96.8, 96.8], "shear_modulus_bounds_GPa": [66.2, 69.2], "universal_anisotropy_index": 0.23, "bulk_over_shear_modulus": 1.43, "young_moduli_along_x_y_z_GPa": [181, 181, 216], "linear_compressibilities_along_x_y_z_per_TPa": [3.51, 3.51, 3.32], "longitudinal_sound_speed_km_per_s": 8.99, "transverse_sound_speed_km_per_s": 5.41, "mean_sound_speed_km_per_s": 5.98, "debye_temperature_K": 655, "minimum_lattice_thermal_conductivity_W_per_m_K": 1.5}, "measured": ["Measured on Si (phase not stated): Debye temperature 658 K (1 to 100 K, calorimetric).", "Measured on Si (diamond, Fd-3m): Debye temperature 650 K (0 K).", "Measured on Si (Fd-3m): Debye temperature 636 K (calorimetric, near 0 K, from T^3 law).", "Measured on Si (Fd-3m): Poisson's ratio 0.23 (polycrystal).", "Measured on Si (cubic, Fd-3m): Poisson's ratio 0.28.", "Measured on Si (diamond, Fd-3m): Poisson's ratio 0.22 (single crystal).", "Measured on Si (Fd-3m): Young's modulus 170 GPa (single crystal, bulk value).", "Measured on Si (phase not stated): Young's modulus 170 GPa (polycrystal, 298 K, polysilicon, uncertainty 10 GPa).", "Measured on Si (Fd-3m): Young's modulus 179 GPa (single crystal, 298 K, whisker).", "Measured on Si (Fd-3m): bulk modulus 98.8 GPa (isothermal).", "Measured on Si (phase not stated): bulk modulus 97.8 GPa (isothermal, zero pressure).", "Measured on Si (diamond structure, Fd-3m): density 2.35 g/cm³.", "Measured on Si (phase not stated): density 2.33 g/cm³ (p+ diffused layer).", "Measured on Si (Fd-3m): density 2.3 g/cm³ (298 K, rounded value).", "Measured on Si (Fd-3m): longitudinal speed of sound 9.04 km/s.", "Measured on Si (Fd-3m): longitudinal speed of sound 8429 m/s.", "Measured on Si (Fd-3m): longitudinal speed of sound 9101 m/s.", "Measured on Si (Fd-3m): shear modulus 68.1 GPa (Voigt average of single-crystal constants).", "Measured on Si (Fd-3m): shear modulus 66.2 GPa.", "Measured on Si (Fd-3m): shear modulus 66.5 GPa.", "Measured on Si (Fd-3m): transverse speed of sound 5.34 km/s.", "Measured on Si (Fd-3m): transverse speed of sound 5.41 km/s.", "Measured on Si (Fd-3m): transverse speed of sound 5.35 km/s (298 K, isotropic average from elastic moduli)."], "structure": {"cell": {"a": 3.832, "c": 6.341}, "sites": [["Si", "4f", "1/3", "2/3", 0.0631]], "relaxed_in": "r²SCAN", "starting_structure": "a calculated one from the Materials Project"}, "ground_state": {"method": "r²SCAN", "program": "dft", "energy_above_hull_meV_per_atom": 13, "magnetic_order": "none"}, "notes_on_the_results": {"notes": ["The remaining notes are on the crystal's structure and ground state.", "Another structure of this formula, a measured one (COD 4104917) in space group Fd-3m, lies 13 meV per atom below the crystal.", "At its size, the gap in r²SCAN is typically 20 to 40% too narrow, by our tests, and can be under half the real one."]}, "run_times": {"this_property": ["r²SCAN relaxation in a fixed cell for the elastic constants, 2 runs (4 atoms, 847 k-points, 3 steps): 6 to 8 s each on 4 vCPUs (AMD EPYC).", "r²SCAN relaxation in a fixed cell for the elastic constants, 2 runs (4 atoms, 847 k-points, 3 steps): 9 to 12 s each on 16 vCPUs (AMD EPYC).", "Together these used 6.5 vCPU-minutes."]}}